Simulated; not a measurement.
{"series": "on hydroxylated monoclinic HfO₂(-111), with 2.3 terminal OH and 2.3 bridging OH per nm²: M(OiPr)₄ binds at O–H and loses OiPr as iPrOH", "what_changes": "the central atom M", "about": "These values are gathered from the members' own records, and the series may have further members that aren't given here. A pair of members is compared in the methods that have both. The methods disagree on it if two put it in opposite orders, each by more than any stated margin, and it's otherwise too close to tell if one is within that margin. Signs are counted likewise. A percentage is null where the mean size is within the margin. Agreement between methods doesn't show that they're right.", "quantities": [{"quantity": "the saddle's energy from the gas, in eV", "methods_and_checks": ["Plane-wave PAW DFT on slabs in the DFT code, with no zero-point terms. A learned potential proposed the structures, r²SCAN+rVV10 converged them, and any other method is a single point on those. This sort of step missed our check against measurements. Against 4 measured apparent activation energies, of silanes with silica's OH and of water with Al–CH₃, with zero-point terms added, r²SCAN+rVV10 was off by 0.27 eV on average (31% of their mean size), and too low in 2. On the same structures the error was 0.26 eV (30%) in HSE06-D3(BJ), 0.28 eV (33%) in rev-vdW-DF2, 0.48 eV (56%) in RPBE. Of 5 differences over 0.3 eV between those cases, r²SCAN+rVV10 had the right sign in 3, and was off by 0.45 eV (55%) on average. One reference was measured in supercritical CO₂, and one is our slope through two measured rates. No barrier of a metal precursor, or on a nitride, was checked. As a rough test of energies, one molecule's ligand exchanges in r²SCAN+rVV10 released this share of a whole cycle's measured heat, which includes the film's condensation: 72% for Al₂O₃. RPBE has no dispersion term, so can put a state that dispersion binds, as it does a large adsorbed molecule, far too high. The methods' agreement is therefore also counted without it."], "members": [{"member": "Hf (monomer)", "r²SCAN+rVV10": -3.51, "HSE06-D3(BJ)": -3.55, "rev-vdW-DF2": -2.79, "RPBE": 0.43, "ωB97M-V": -3.64}, {"member": "Ti", "note": "Its own record lists a doubt.", "r²SCAN+rVV10": -2.67, "HSE06-D3(BJ)": -2.73, "rev-vdW-DF2": -2.02, "RPBE": 1.11, "ωB97M-V": -2.72}], "agreement": {"margin": 0.03, "all methods but RPBE": {"on_each_member's_sign": {"agree": 2, "disagree": 0}, "on_each_pair's_order": {"agree": 1, "disagree": 0}}, "all methods": {"on_each_member's_sign": {"agree": 0, "disagree": 2}, "on_each_pair's_order": {"agree": 1, "disagree": 0}}, "HSE06-D3(BJ) against r²SCAN+rVV10": {"on_each_member's_sign": {"agree": 2, "disagree": 0}, "on_each_pair's_order": {"agree": 1, "disagree": 0}, "mean_difference": -0.05, "mean_absolute_difference_as_percent_of_the_mean_size": 1.6, "mean_absolute_difference_in_changes_between_members_as_percent_of_their_mean_size": 2.4}, "rev-vdW-DF2 against r²SCAN+rVV10": {"on_each_member's_sign": {"agree": 2, "disagree": 0}, "on_each_pair's_order": {"agree": 1, "disagree": 0}, "mean_difference": 0.685, "mean_absolute_difference_as_percent_of_the_mean_size": 22.2, "mean_absolute_difference_in_changes_between_members_as_percent_of_their_mean_size": 8.3}, "ωB97M-V against r²SCAN+rVV10": {"on_each_member's_sign": {"agree": 2, "disagree": 0}, "on_each_pair's_order": {"agree": 1, "disagree": 0}, "mean_difference": -0.09, "mean_absolute_difference_as_percent_of_the_mean_size": 2.9, "mean_absolute_difference_in_changes_between_members_as_percent_of_their_mean_size": 9.5}, "RPBE against r²SCAN+rVV10": {"on_each_member's_sign": {"agree": 0, "disagree": 2}, "on_each_pair's_order": {"agree": 1, "disagree": 0}, "mean_difference": 3.86, "mean_absolute_difference_as_percent_of_the_mean_size": 124.9, "mean_absolute_difference_in_changes_between_members_as_percent_of_their_mean_size": 19.0}}}, {"quantity": "the adsorption energy, in eV", "methods_and_checks": ["Plane-wave PAW DFT on slabs in the DFT code, with no zero-point terms. A learned potential proposed the structures, r²SCAN+rVV10 converged them, and any other method is a single point on those. This sort of step missed our check against measurements. Against 4 measured apparent activation energies, of silanes with silica's OH and of water with Al–CH₃, with zero-point terms added, r²SCAN+rVV10 was off by 0.27 eV on average (31% of their mean size), and too low in 2. On the same structures the error was 0.26 eV (30%) in HSE06-D3(BJ), 0.28 eV (33%) in rev-vdW-DF2, 0.48 eV (56%) in RPBE. Of 5 differences over 0.3 eV between those cases, r²SCAN+rVV10 had the right sign in 3, and was off by 0.45 eV (55%) on average. One reference was measured in supercritical CO₂, and one is our slope through two measured rates. No barrier of a metal precursor, or on a nitride, was checked. As a rough test of energies, one molecule's ligand exchanges in r²SCAN+rVV10 released this share of a whole cycle's measured heat, which includes the film's condensation: 72% for Al₂O₃. RPBE has no dispersion term, so can put a state that dispersion binds, as it does a large adsorbed molecule, far too high. The methods' agreement is therefore also counted without it."], "members": [{"member": "Hf (monomer)", "r²SCAN+rVV10": -4.14, "HSE06-D3(BJ)": -4.19, "rev-vdW-DF2": -3.37, "RPBE": -0.19, "ωB97M-V": -4.38}, {"member": "Ti", "note": "Its own record lists a doubt.", "r²SCAN+rVV10": -3.39, "HSE06-D3(BJ)": -3.49, "rev-vdW-DF2": -2.73, "RPBE": 0.41, "ωB97M-V": -3.53}], "agreement": {"margin": 0.03, "all methods but RPBE": {"on_each_member's_sign": {"agree": 2, "disagree": 0}, "on_each_pair's_order": {"agree": 1, "disagree": 0}}, "all methods": {"on_each_member's_sign": {"agree": 1, "disagree": 1}, "on_each_pair's_order": {"agree": 1, "disagree": 0}}, "HSE06-D3(BJ) against r²SCAN+rVV10": {"on_each_member's_sign": {"agree": 2, "disagree": 0}, "on_each_pair's_order": {"agree": 1, "disagree": 0}, "mean_difference": -0.075, "mean_absolute_difference_as_percent_of_the_mean_size": 2.0, "mean_absolute_difference_in_changes_between_members_as_percent_of_their_mean_size": 6.7}, "rev-vdW-DF2 against r²SCAN+rVV10": {"on_each_member's_sign": {"agree": 2, "disagree": 0}, "on_each_pair's_order": {"agree": 1, "disagree": 0}, "mean_difference": 0.715, "mean_absolute_difference_as_percent_of_the_mean_size": 19.0, "mean_absolute_difference_in_changes_between_members_as_percent_of_their_mean_size": 14.7}, "ωB97M-V against r²SCAN+rVV10": {"on_each_member's_sign": {"agree": 2, "disagree": 0}, "on_each_pair's_order": {"agree": 1, "disagree": 0}, "mean_difference": -0.19, "mean_absolute_difference_as_percent_of_the_mean_size": 5.0, "mean_absolute_difference_in_changes_between_members_as_percent_of_their_mean_size": 13.3}, "RPBE against r²SCAN+rVV10": {"on_each_member's_sign": {"agree": 1, "disagree": 1}, "on_each_pair's_order": {"agree": 1, "disagree": 0}, "mean_difference": 3.88, "mean_absolute_difference_as_percent_of_the_mean_size": 102.9, "mean_absolute_difference_in_changes_between_members_as_percent_of_their_mean_size": 20.0}}}, {"quantity": "the reaction energy, in eV", "methods_and_checks": ["Plane-wave PAW DFT on slabs in the DFT code, with no zero-point terms. A learned potential proposed the structures, r²SCAN+rVV10 converged them, and any other method is a single point on those. This sort of step missed our check against measurements. Against 4 measured apparent activation energies, of silanes with silica's OH and of water with Al–CH₃, with zero-point terms added, r²SCAN+rVV10 was off by 0.27 eV on average (31% of their mean size), and too low in 2. On the same structures the error was 0.26 eV (30%) in HSE06-D3(BJ), 0.28 eV (33%) in rev-vdW-DF2, 0.48 eV (56%) in RPBE. Of 5 differences over 0.3 eV between those cases, r²SCAN+rVV10 had the right sign in 3, and was off by 0.45 eV (55%) on average. One reference was measured in supercritical CO₂, and one is our slope through two measured rates. No barrier of a metal precursor, or on a nitride, was checked. As a rough test of energies, one molecule's ligand exchanges in r²SCAN+rVV10 released this share of a whole cycle's measured heat, which includes the film's condensation: 72% for Al₂O₃. RPBE has no dispersion term, so can put a state that dispersion binds, as it does a large adsorbed molecule, far too high. The methods' agreement is therefore also counted without it."], "members": [{"member": "Hf (monomer)", "r²SCAN+rVV10": -3.26, "HSE06-D3(BJ)": -3.35, "rev-vdW-DF2": -2.68, "RPBE": -0.63, "ωB97M-V": -3.39}, {"member": "Ti", "note": "Its own record lists a doubt.", "r²SCAN+rVV10": -3.05, "HSE06-D3(BJ)": -3.24, "rev-vdW-DF2": -2.52, "RPBE": -0.64, "ωB97M-V": -3.21}], "agreement": {"margin": 0.03, "all methods but RPBE": {"on_each_member's_sign": {"agree": 2, "disagree": 0}, "on_each_pair's_order": {"agree": 1, "disagree": 0}}, "all methods": {"on_each_member's_sign": {"agree": 2, "disagree": 0}, "on_each_pair's_order": {"agree": 0, "disagree": 0, "too_close_to_tell": 1}}, "HSE06-D3(BJ) against r²SCAN+rVV10": {"on_each_member's_sign": {"agree": 2, "disagree": 0}, "on_each_pair's_order": {"agree": 1, "disagree": 0}, "mean_difference": -0.14, "mean_absolute_difference_as_percent_of_the_mean_size": 4.4, "mean_absolute_difference_in_changes_between_members_as_percent_of_their_mean_size": 47.6}, "rev-vdW-DF2 against r²SCAN+rVV10": {"on_each_member's_sign": {"agree": 2, "disagree": 0}, "on_each_pair's_order": {"agree": 1, "disagree": 0}, "mean_difference": 0.555, "mean_absolute_difference_as_percent_of_the_mean_size": 17.6, "mean_absolute_difference_in_changes_between_members_as_percent_of_their_mean_size": 23.8}, "ωB97M-V against r²SCAN+rVV10": {"on_each_member's_sign": {"agree": 2, "disagree": 0}, "on_each_pair's_order": {"agree": 1, "disagree": 0}, "mean_difference": -0.145, "mean_absolute_difference_as_percent_of_the_mean_size": 4.6, "mean_absolute_difference_in_changes_between_members_as_percent_of_their_mean_size": 14.3}, "RPBE against r²SCAN+rVV10": {"on_each_member's_sign": {"agree": 2, "disagree": 0}, "on_each_pair's_order": {"agree": 0, "disagree": 0, "too_close_to_tell": 1}, "mean_difference": 2.52, "mean_absolute_difference_as_percent_of_the_mean_size": 79.9, "mean_absolute_difference_in_changes_between_members_as_percent_of_their_mean_size": 104.8}}}]}